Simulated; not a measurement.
{"formula": "Y2BiSb", "space_group": "R-3m", "property": "surface energy and work function", "of": {"face": "(1 0 -1 1)", "termination": "half a plane of Sb, with Y at 0.95 Å beneath it as cut"}, "method": {"name": "r²SCAN+rVV10 on a slab", "program": "dft", "known_error": "In our r²SCAN tests, work functions were 0.2 eV too low on average and up to 0.7 (37 faces of 16 crystals), and five elements' mean surface energies within 21% of measurement; compounds' are untested."}, "notes": ["The surface stress is rough: in our test on one face of a metal, it went from 0.8 to 1.9 N/m with the mesh and the thickness.", "The cut leaves half of one plane on each side, and a face that ends in a whole plane can have very different values.", "The cut breaks 9.3 Y–Sb (3.10 Å) and 6.2 Y–Bi (3.14 Å) bonds per nm², for the two new faces together.", "The slab is bare and stoichiometric. A learned potential (PET-OMat) chose its cut and starting positions, from which r²SCAN+rVV10 relaxed it. A reconstruction may have been missed, and no other thickness was tried.", "The values leave out spin–orbit coupling."], "structure": {"cell": {"a": 4.409, "c": 21.614}, "sites": [["Y", "6c", 0, 0, 0.2483], ["Bi", "3a", 0, 0, 0], ["Sb", "3b", 0, 0, 0.5]], "relaxed_in": "r²SCAN+rVV10", "starting_structure": "a calculated one from the Alexandria database", "slab": {"atoms": 32, "thickness_A": 15.0, "surface_cell": {"a": 7.64, "b": 8.82, "gamma": 73.2}}}, "values": {"surface_energy_J_per_m2": 1.22, "work_function_eV": 4.53, "tensile_surface_stress_averaged_over_directions_N_per_m": -0.1, "outer_atoms_move_out_from_slab_middle_A": {"Sb": 0.02}}, "ground_state": {"method": "r²SCAN+rVV10", "program": "dft", "energy_above_hull_meV_per_atom": 1, "magnetic_order": "none"}, "notes_on_the_results": {"notes": ["Another cut of this face gives 1.21 J/m²."]}, "run_times": {"this_property": ["The learned potential PET-OMat, first guess at the structure, which DFT may not use (4 atoms): 14 s on 4 vCPUs (AMD EPYC).", "The learned potential PET-OMat, screening and relaxations of candidate slabs, 3 runs (at most 112 atoms): from 24 s (1 face) to 67 s (13 faces) on 16 vCPUs (Intel Xeon), summing to 2.0 min.", "r²SCAN+rVV10 relaxation in a fixed cell, 4 runs (cell with vacuum, 5 steps): from 35 s (16 atoms, 45 k-points) to 1.9 min (32 atoms, 25 k-points) on 16 vCPUs (Intel Xeon), summing to 4.6 min.", "r²SCAN+rVV10 single point, 6 runs: from 25 s (16 atoms, 104 k-points, cell with vacuum) to 2.8 min (32 atoms, 56 k-points, cell with vacuum) on 16 vCPUs (Intel Xeon), summing to 8.2 min.", "r²SCAN+rVV10 single point (4 atoms, 1,911 k-points): 77 s on 4 vCPUs (Intel Xeon).", "Together these used 4.1 vCPU-hours.", "These runs were for 4 cuts of its faces together."]}}